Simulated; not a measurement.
{"formula": "Nb3Sb3O13", "space_group": "Cm", "property": "piezoelectric response", "method": {"name": "r²SCAN, from the Berry phases and stresses of strained cells, the Born charges and the vibrations at Γ, at 0 K", "program": "dft", "known_error": "In our tests of r²SCAN on three crystals like wurtzite, d₃₃ was 2 to 20% from the measured one, and a soft crystal's coefficients, or those whose electrons' and atoms' parts largely cancel, can be much further off."}, "notes": ["The values leave out spin–orbit coupling.", "The remaining notes are on the crystal's structure and ground state.", "In a wide-gap oxide of Ti, V, Nb, Ta, Mo or W, the gap in r²SCAN is typically 0 to 15% below the measured edge of absorption, by our tests."], "values": {"largest_longitudinal_e_C_per_m2": null, "largest_longitudinal_d_pC_per_N": null, "largest_shear_d_pC_per_N": null, "size_of_hydrostatic_d_pC_per_N": null, "largest_longitudinal_g_mV_m_per_N": null, "largest_thickness_coupling_k2_percent": null, "largest_shear_thickness_coupling_k2_percent": null, "largest_clamped_film_e31f_C_per_m2": null, "largest_harvesting_figure_GPa": null, "e_C_per_m2": null, "d_pC_per_N": null}, "structure": {"cell": {"a": 13.012, "b": 7.399, "c": 7.472, "beta": 124.83}, "sites": [["Nb", "2a", 0, 0, 0], ["Nb", "4b", 0.2497, 0.2487, 0.5287], ["Sb", "2a", 1.0031, 0, 0.5086], ["Sb", "4b", 0.2533, 0.2625, 0.0884], ["O", "2a", 0.0632, 0, 0.8129], ["O", "2a", 0.3035, 0, 0.5558], ["O", "2a", 0.6778, 0, 0.9969], ["O", "2a", 0.7027, 0, 0.4576], ["O", "2a", 0.9487, 0, 0.1988], ["O", "4b", 0.1228, 0.1908, 0.565], ["O", "4b", 0.1414, 0.1891, 0.1838], ["O", "4b", 0.3707, 0.3137, 0.416], ["O", "4b", 0.3815, 0.3154, 0.8192]], "relaxed_in": "r²SCAN", "starting_structure": "a calculated one from the Materials Project"}, "ground_state": {"method": "r²SCAN", "program": "dft", "energy_above_hull_meV_per_atom": 30, "magnetic_order": "none"}, "notes_on_the_results": {"notes": ["No reliable coefficients were found. A vibration at Γ is imaginary, at 85i cm⁻¹, so in r²SCAN the crystal would distort, unless zero-point motion or heat holds it. The response to a strain is given only at a minimum. That vibration's kinetic energy is 85% Nb. Moving the atoms along the vibration at 85i cm⁻¹ would lower the space group to P1."]}, "run_times": {"this_property": ["r²SCAN DFPT Γ-point phonons, permittivity and Born charges with their ground state (19 atoms, 3×3×3 k-mesh, further k-points of its own for the field's response): 34 s on 16 vCPUs (AMD EPYC)."]}}